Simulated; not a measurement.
{"formula": "Er6MnTe2", "space_group": "P-62m", "property": "orbital make-up of the electronic states", "method": {"name": "r²SCAN+rVV10, with Löwdin's projections of the states", "program": "our DFT code", "known_error": "In our tests on 61 crystals, our DFT code and VASP agreed within 0.05 eV on a centre and 1 point on a share nine times in ten, but another choice of orbitals often changes a share by 10 to 60% of itself, and typically moves a centre by 0.1 eV, or by 0.3 for an early metal's d and 0.7 for a metal's p."}, "notes": ["Our DFT code projects the states on free atoms' orbitals, made orthogonal by Löwdin's method, and our own script averages over energy, so counts and shares are approximate.", "A shell's centre is the mean energy of the middle 80% of its filled states, over all its element's atoms, and its marks are the means around their 10% and 90% points. Its count includes its share of the bonds, so a formally empty shell has one too.", "Energies are from the Fermi level, and states are counted down to −12 eV, or −17 for Er 5d, Te 5s and Te 5p. A shell may have gaps between its marks, so its centre is a mean and needn't be a level. Weight in a distant band can pull a mark far out, and the centre too.", "Densities of states are of both spins, and are converged to about 5%, except beside narrow peaks and in dips. Those at the Fermi level are averaged over about 0.1 eV, so beside a steep edge they take in its tail.", "The rest of the states lies in shells that aren't named, such as most elements' outer s, or in no orbital, as between the atoms. Most metals' empty p shells aren't projected on, so their neighbours' counts and shares take in part of that weight.", "The d shell of Er is wide enough to take in part of the neighbours' states, so its weight in the filled states and at the Fermi level can be too high.", "These states are calculated without spin–orbit coupling, which would split Te 5p.", "The remaining notes are on the crystal's structure and ground state.", "Er is calculated as trivalent, with its 4f electrons held in the core, so their moment and levels are left out. Its PAW file is pslibrary's, regenerated with an added f projector that was set by agreement with VASP.", "The ground state's values with spin–orbit coupling are our DFT code's without it, plus the changes that VASP finds in r²SCAN, since our DFT code can't add it with our PAW files that hold 4f electrons in the core.", "r²SCAN+rVV10 can give a metal moments that are too large, or that the real one lacks, and can choose the wrong order."], "values": {"filled_shells": {"Er 5d": {"electrons_per_atom": 2.2, "centre_eV": -1.78, "lower_mark_eV": -5.6, "upper_mark_eV": -0.3}, "Mn 3d": {"electrons_per_atom": 5.7, "centre_eV": -2.67, "lower_mark_eV": -3.1, "upper_mark_eV": -0.8}, "Te 5s": {"electrons_per_atom": 1.6, "centre_eV": -12.79, "lower_mark_eV": -13.1, "upper_mark_eV": -11.7}, "Te 5p": {"electrons_per_atom": 4.4, "centre_eV": -4.63, "lower_mark_eV": -5.7, "upper_mark_eV": -2.8}}, "states_at_the_fermi_level_per_eV_per_atom": 0.52, "mean_states_per_eV_per_atom_in_ranges_from_the_fermi_level": {"−1.5 to 0 eV": 0.8, "−0.3 to 0 eV": 0.55, "0 to 0.3 eV": 0.84, "0 to 1.5 eV": 0.86}, "shares_at_the_fermi_level_percent": {"Er 5d": 80, "Mn 3d": 6, "Te 5p": 2, "the rest": 12}, "states_at_the_fermi_level_per_eV_per_atom_of_its_element": {"Er 5d": 0.63, "Mn 3d": 0.27, "Te 5s": 0.005, "Te 5p": 0.035}}, "structure": {"cell": {"a": 8.129, "c": 4.083}, "sites": [["Er", "3f", 0.395, 0, 0], ["Er", "3g", 0.7603, 0, 0.5], ["Mn", "1a", 0, 0, 0], ["Te", "2d", "1/3", "2/3", 0.5]], "relaxed_in": "r²SCAN+rVV10", "starting_structure": "a calculated one from the Materials Project"}, "ground_state": {"method": "r²SCAN+rVV10", "program": "our DFT code", "energy_above_hull_meV_per_atom": 0, "magnetic_order_without_4f_moments": "ferromagnetic"}, "notes_on_the_results": {"notes": ["Within 1.5 eV of the Fermi level the density of states, per eV and atom and averaged over about 0.1 eV, is highest (1.09) at +1.30 eV. Within 1.5 eV of the Fermi level it is lowest (0.46) at −0.05 eV."]}, "run_times": {"this_property": ["Our DFT code, r²SCAN+rVV10 single point with density of states (9 atoms, 225 k-points, 1,600-point k-mesh for the density of states, spin-polarised): 87 s on 16 vCPUs (AMD EPYC)."]}}